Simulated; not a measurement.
{"formula": "Hf3ZrV8", "space_group": "P3m1", "property": "orbital make-up of the electronic states", "method": {"name": "r²SCAN, with Löwdin's projections of the states", "program": "our DFT code", "known_error": "In our tests on 61 crystals, our DFT code and VASP agreed within 0.05 eV on a centre and 1 point on a share nine times in ten, but another choice of orbitals often changes a share by 10 to 60% of itself, and typically moves a centre by 0.1 eV, or by 0.3 for an early metal's d and 0.7 for a metal's p."}, "notes": ["Our DFT code projects the states on free atoms' orbitals, made orthogonal by Löwdin's method, and our own script averages over energy, so counts and shares are approximate.", "A shell's centre is the mean energy of the middle 80% of its filled states, over all its element's atoms, and its marks are the means around their 10% and 90% points. Its count includes its share of the bonds, so a formally empty shell has one too.", "Energies are from the Fermi level, and states are counted down to −17 eV. A shell may have gaps between its marks, so its centre is a mean and needn't be a level. Weight in a distant band can pull a mark far out, and the centre too.", "Densities of states are of both spins, and are converged to about 5%, except beside narrow peaks and in dips. Those at the Fermi level are averaged over about 0.1 eV, so beside a steep edge they take in its tail.", "The rest of the states lies in shells that aren't named, such as most elements' outer s, or in no orbital, as between the atoms. Most metals' empty p shells aren't projected on, so their neighbours' counts and shares take in part of that weight.", "These states are calculated without spin–orbit coupling, which would split Hf 5d.", "The remaining notes are on the crystal's structure and ground state.", "r²SCAN can give a metal moments that are too large, or that the real one lacks, and can choose the wrong order."], "structure": {"cell": {"a": 5.183, "c": 8.622}, "sites": [["Hf", "1a", 0, 0, 0], ["Hf", "1a", 0, 0, 0.3702], ["Hf", "1b", "1/3", "2/3", 0.4984], ["Zr", "1b", "1/3", "2/3", 0.8698], ["V", "1c", "2/3", "1/3", 0.4341], ["V", "1c", "2/3", "1/3", 0.9349], ["V", "3d", 0.4986, 0.5014, 0.1864], ["V", "3d", 0.8349, 0.1651, 0.683]], "relaxed_in": "r²SCAN", "starting_structure": "a calculated one from the Alexandria database"}, "values": {"filled_shells": {"Hf 5d": {"electrons_per_atom": 3.1, "centre_eV": -1.29, "lower_mark_eV": -3.1, "upper_mark_eV": -0.2}, "Zr 4d": {"electrons_per_atom": 3.2, "centre_eV": -1.25, "lower_mark_eV": -3.1, "upper_mark_eV": -0.2}, "V 3d": {"electrons_per_atom": 3.9, "centre_eV": -1.19, "lower_mark_eV": -2.7, "upper_mark_eV": -0.3}}, "states_at_the_fermi_level_per_eV_per_atom": 1.3, "mean_states_per_eV_per_atom_in_ranges_from_the_fermi_level": {"−1.5 to 0 eV": 1.83, "−0.3 to 0 eV": 1.73, "0 to 0.3 eV": 1.14, "0 to 1.5 eV": 0.84}, "shares_at_the_fermi_level_percent": {"V 3d": 52, "Hf 5d": 25, "Zr 4d": 7, "the rest": 16}, "states_at_the_fermi_level_per_eV_per_atom_of_its_element": {"Hf 5d": 1.28, "Zr 4d": 1.09, "V 3d": 1.02}}, "ground_state": {"method": "r²SCAN", "program": "our DFT code", "energy_above_hull_meV_per_atom": 34, "magnetic_order": "ferrimagnetic"}, "notes_on_the_results": {"notes": ["Within 1.5 eV of the Fermi level the density of states, per eV and atom and averaged over about 0.1 eV, is highest (2.26) at −0.50 eV. It stays above half of that from −1.48 to +0.13 eV. Within 1.5 eV of the Fermi level it is lowest (0.51) at +0.75 eV."]}, "run_times": {"this_property": ["Our DFT code, r²SCAN single point with density of states (12 atoms, 256 k-points, 1,800-point k-mesh for the density of states, spin-polarised): 1.9 min on 16 vCPUs (AMD EPYC)."]}}